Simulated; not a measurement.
{"stack_from_the_bottom_up": "Ti(0001) | C54 TiSi2(001)", "subject": "The electrical resistance and the adhesion of a clean, sharp join of two conductors, as at the floor of a via in a chip's wiring.", "series": ["Sharp joins with Ti(0001) (what changes is the other conductor, and with it the match of the lattices)", "Sharp joins with C54 TiSi2(001) (what changes is the other conductor, and with it the match of the lattices)"], "method": {"structure": "Plane-wave PAW r²SCAN in our DFT code, at 0 K, with a smooth cutoff centred on 450 eV and no spin–orbit coupling. The slab has 202 atoms and 140 Å², with vacuum beyond it and a dipole correction. Its crystals share one plane lattice, at which each bulk was relaxed along the normal. Each lead's outer planes keep that bulk's spacing, and the upper ones move as one block. The rest was relaxed with 8 k-points in the plane and 0.2 eV of Gaussian smearing, with spin. The candidate forms were ranked without spin, and only the lowest few were tried with it.", "search": "The learned potentials PET-MAD-XS and PET-MAD proposed forms, in 405 relaxations and short anneals. Those varied each crystal's translation and twin, and the number of each lead's atoms at its face (by whole formula units), which come from or go to its bulk. 2 of 2 independent searches ended within 0.01 J/m² of PET-MAD's lowest. r²SCAN relaxed 7 forms, and the lowest that kept both leads' crystals whole is given, whose start PET-MAD had put 0.07 J/m² over its own. The faces, their terminations and orientation, and the repeat were chosen, and not searched. The interfaces were kept sharp, so mixing and reaction weren't tried.", "resistance": "Landauer transmission at zero bias between two semi-infinite perfect crystals, from plane-wave PAW DFT in our DFT code, in r²SCAN, PBEsol and LDA, all on one structure. The junction's potential comes from a slab of 423 atoms, with about 15 Å or more of each crystal, k-points that span 38 Å or more, a Gaussian smearing of 0.1 eV and no search for lower electronic states. Each crystal's potential comes from a bulk run of its own. The plane waves fade out smoothly around 360 eV in r²SCAN, 330 eV in PBEsol and 450 eV in LDA. The conductance per area, G, is averaged over the electrons' energies at 300 K, with the atoms at rest, and is summed over 52 inequivalent k-points in r²SCAN, on a fixed mesh of 10×10. With G₁ and G₂ the perfect crystals' ballistic conductances, the specific resistance is 1/G − (1/G₁ + 1/G₂)/2, a formula that takes the arriving electrons' directions to be randomised. G is both spins' sum, as if they mixed freely in the crystals. 1 fΩ m² is 10⁻¹⁵ Ω m².", "adhesion": "The work of adhesion parts two materials. A bare lead is left with a perfect, pure face, for which any atoms come from or go to its bulk. Each half keeps the stack's plane lattice, and was shaken and relaxed by r²SCAN, with no search for reconstructions. The energies are single points with 12 k-points and 0.15 eV of smearing, extrapolated to none, each with a search for lower electronic states, which tries other magnetic orders in r²SCAN only. PBEsol and RPBE use r²SCAN's structures, scaled evenly to their own mean volume of the two leads."}, "checks_and_errors": {"resistance": "This method missed its lab check. On sharp joins of 27 pairs of elemental metals, the main method differed from the resistances measured in cold, mostly sputtered multilayers by a factor of 1.8 on average, with 16 too high, and several off by over threefold. A magnet counted by a quarter of the sum of its two spins' resistances. Without the 4 pairs that mix most in those samples the mean factor was 1.6. Where two pairs' measurements differ by over 75%, it ordered them rightly 83% of the time. Through a layer of h-BN it was many orders of magnitude under the one measurement, whose transferred sheet may not have been in clean contact. We found no usable measurement for a conducting liner, a residue or a compound's join. As a second code, SIESTA with TBtrans repeated 88 of our smaller junctions in PBEsol, on the same structures and by the same formula. Of those, 53 had a liner or residue, and 81 were drawn at random. It gave no result on 2 more. It hadn't finished 2 more. Our DFT code's whole resistance differed from SIESTA's by a median 1.9%, and by at most 17%.", "adhesion": "Works of adhesion missed our lab check, on 12 similar pairs, nearly all with Cu. Clean cells at 0 K differed from the measurements, most of which were made hot, by 99% of their size on average (10 too high).", "our_tests_of_these_stacks": "In 12 stacks, longer leads with refined k-points moved the resistance by under 4%, but by 9% through graphene. In eight, denser k-points moved the work by under 1%. Relaxing 4 Å more of each lead moved the work by up to 3%, and the resistance by up to 4% in six joins and by 5, 9 and 21% through three crystalline films. In 12 joins drawn at random, a search of twice the effort from another seed found a form over 0.01 J/m² lower once, by 0.02 J/m². Another orientation can change both values far more. ", "limits": "A real join is often rough, mixed or contaminated. A small repeat has no widely spaced misfit dislocations, and fixes the crystals' orientation and strain."}, "layers_in_r²SCAN": {"lower Ti": {"crystal": "hcp", "surface_cells": 19, "principal_strains_in_the_plane_percent": [-0.6, -0.9], "strain_along_the_normal_percent": 0.6}, "upper TiSi2": {"crystal": "C54", "axes_of_its_indices_A": [4.8, 8.2, 8.5], "surface_cells": 7, "principal_strains_in_the_plane_percent": [0.9, 0.6], "strain_along_the_normal_percent": -0.2, "least_angle_between_its_closest_rows_and_those_of_the_crystal_below_deg": 11}, "atoms_added_to_the_lower_and_the_upper_lead's_perfect_face": [2, 0]}, "resistance": {"by_method": {"r²SCAN": {"specific_resistance_fOhm_m2": 3.82, "conductance_per_fOhm_m2": 0.1818, "perfect_crystal's_ballistic_conductance_per_fOhm_m2": {"lower Ti": 0.683, "upper TiSi2": 0.527}, "percent_of_channels_reflected": {"lower Ti": 73.4, "upper TiSi2": 65.5}, "percent_that_must_reflect_for_want_of_a_channel_at_the_same_wavevector_of_this_cell": {"lower Ti": 25.0, "upper TiSi2": 3.0}, "specific_resistance_by_spin_fOhm_m2": {"up": 7.85, "down": 7.43}, "change_in_the_resistance_on_every_other_k_point_percent": 0.6}, "PBEsol": {"specific_resistance_fOhm_m2": 3.46, "conductance_per_fOhm_m2": 0.196, "perfect_crystal's_ballistic_conductance_per_fOhm_m2": {"lower Ti": 0.719, "upper TiSi2": 0.527}, "percent_of_channels_reflected": {"lower Ti": 72.7, "upper TiSi2": 62.8}, "percent_that_must_reflect_for_want_of_a_channel_at_the_same_wavevector_of_this_cell": {"lower Ti": 28.0, "upper TiSi2": 2.0}, "specific_resistance_by_spin_fOhm_m2": {"up": 6.89, "down": 6.9}, "change_in_the_resistance_on_every_other_k_point_percent": 0.9}, "LDA": {"specific_resistance_fOhm_m2": 3.43, "conductance_per_fOhm_m2": 0.1972, "perfect_crystal's_ballistic_conductance_per_fOhm_m2": {"lower Ti": 0.727, "upper TiSi2": 0.527}, "percent_of_channels_reflected": {"lower Ti": 72.9, "upper TiSi2": 62.6}, "percent_that_must_reflect_for_want_of_a_channel_at_the_same_wavevector_of_this_cell": {"lower Ti": 29.0, "upper TiSi2": 2.0}, "specific_resistance_by_spin_fOhm_m2": {"up": 6.85, "down": 6.85}, "change_in_the_resistance_on_every_other_k_point_percent": 0.5}}, "range_across_methods_as_percent_of_their_mean": 10.8, "what_it_adds_to_a_via_of_10_by_10_nm_in_r²SCAN_ohm": 38.2, "specific_resistance_if_the_join_scattered_every_electron_at_random_from_r²SCAN's_leads_fOhm_m2": 1.68, "spin": "r²SCAN's resistance is with spin, and with moments of up to 0.5 μB at or near the join. Without spin the same structure has 3.65 fΩ m² (4% less). PBEsol and LDA lost those moments, which may be an artefact of r²SCAN, so the value without spin is the one to compare across methods.", "r²SCAN_without_spin": {"specific_resistance_fOhm_m2": 3.65, "conductance_per_fOhm_m2": 0.1876, "perfect_crystal's_ballistic_conductance_per_fOhm_m2": {"lower Ti": 0.683, "upper TiSi2": 0.527}, "percent_of_channels_reflected": {"lower Ti": 72.5, "upper TiSi2": 64.4}, "percent_that_must_reflect_for_want_of_a_channel_at_the_same_wavevector_of_this_cell": {"lower Ti": 25.0, "upper TiSi2": 3.0}, "change_in_the_resistance_on_every_other_k_point_percent": 0.2, "doubts": ["Some of these results are doubtful; see the notes after them."], "notes_on_the_results": {"doubts": ["In r²SCAN: a crystal's potential in the slab strays from its bulk's by over 0.15 eV somewhere, so the slab may be too short."]}}}, "adhesion": {"lower Ti | upper TiSi2": {"work_of_adhesion_J_m2": {"r²SCAN": 3.74, "PBEsol": 4.09, "RPBE": 3.28}, "work_functions_of_the_parted_faces_in_r²SCAN_eV": {"lower half": 4.04, "upper half": 3.68}}}, "other_low_forms": [{"r²SCAN_energy_over_the_given_form_J_m2": 0.008, "atoms_added_to_the_lower_and_the_upper_lead's_perfect_face": [-1, 0], "r²SCAN_specific_resistance_fOhm_m2": 2.62, "doubts": ["Some of these results are doubtful; see the notes after them."], "notes_on_the_results": {"doubts": ["In r²SCAN: a crystal's potential in the slab strays from its bulk's by over 0.15 eV somewhere, so the slab may be too short."]}}], "with_copper_for_comparison": {"Ti(0001) | Cu(111)": {"specific_resistance_fOhm_m2": {"r²SCAN": 4.8, "PBEsol": 4.22, "LAK": 5.12}, "work_of_adhesion_J_m2": {"r²SCAN": 3.36, "PBEsol": 3.66, "RPBE": 2.77}}, "Cu(111) | C54 TiSi2(001)": {"specific_resistance_fOhm_m2": {"r²SCAN": 1.87, "PBEsol": 1.87, "LAK": 1.88}, "work_of_adhesion_J_m2": {"r²SCAN": 2.52, "PBEsol": 2.77, "RPBE": 1.93}}}, "bonds_and_charges_in_r²SCAN": {"lower Ti | upper TiSi2": {"spacing_of_the_two_first_layers_A": 2.19, "their_ranges_of_heights_A": [0.25, 0.08], "pairs_of_the_two_materials": {"Ti-Si": {"shortest_A": 2.56, "within_3.07_A": {"per_nm2": 30.1, "mean_A": 2.66}}, "Ti-Ti": {"shortest_A": 2.73, "within_3.48_A": {"per_nm2": 15.0, "mean_A": 2.83}}}, "atoms_at_the_interface": {"lower Ti": {"Ti": {"atoms": 21, "mean_hirshfeld_moment_muB": -0.07}}, "upper TiSi2": {"Ti": {"atoms": 7, "mean_hirshfeld_moment_muB": 0.01}, "Si": {"atoms": 14, "mean_hirshfeld_moment_muB": 0.0}}}}, "the leads' deeper relaxed planes": {"lower Ti": {"Ti": {"atoms": 38, "mean_hirshfeld_moment_muB": -0.02}}, "upper TiSi2": {"Ti": {"atoms": 14, "mean_hirshfeld_moment_muB": 0.0}, "Si": {"atoms": 28, "mean_hirshfeld_moment_muB": 0.0}}}}, "notes": ["In r²SCAN, PBEsol and LDA: a crystal's potential in the slab strays from its bulk's by over 0.15 eV somewhere, so the slab may be too short.", "In PBEsol and LDA: some or all of the moments that the run started with faded.", "The largest moment between the leads is 0.5 μB in r²SCAN, 0.0 μB in PBEsol and 0.0 μB in LDA.", "r²SCAN found moments of up to 1.6 μB in the stack, 1.5 μB in the lower half and 0.4 μB in the upper half, counting the slab's far faces.", "PBEsol found moments of up to 0.7 μB in the stack and 0.8 μB in the lower half, counting the slab's far faces.", "RPBE found moments of up to 1.2 μB in the stack and 1.1 μB in the lower half, counting the slab's far faces."], "structure": {"about": "The relaxed slab. Its first 38 atoms and its next 42 are perfect crystal, which the lower and the upper lead continue.", "cell_A": [[12.716, 0.0, 0.0], [-6.3781, 10.9868, 0.0], [0.0, 0.0, 34.0]], "atoms_A": [["Ti", -0.002, -0.001, 8.833], ["Ti", -4.035, 9.251, 8.833], ["Ti", -1.689, 7.517, 8.833], ["Ti", 0.656, 5.782, 8.833], ["Ti", 3.002, 4.047, 8.833], ["Ti", 5.348, 2.312, 8.833], ["Ti", 7.693, 0.578, 8.833], ["Ti", 3.661, 9.83, 8.833], ["Ti", 6.006, 8.095, 8.833], ["Ti", 8.352, 6.36, 8.833], ["Ti", -2.019, 4.625, 8.833], ["Ti", 0.327, 2.891, 8.833], ["Ti", 2.673, 1.156, 8.833], ["Ti", -1.36, 10.408, 8.833], ["Ti", 0.986, 8.673, 8.833], ["Ti", 3.331, 6.938, 8.833], ["Ti", 5.677, 5.204, 8.833], ["Ti", 8.023, 3.469, 8.833], ["Ti", 10.368, 1.734, 8.833], ["Ti", 11.045, 0.193, 6.5], ["Ti", 7.012, 9.445, 6.5], ["Ti", -3.358, 7.711, 6.5], ["Ti", -1.013, 5.976, 6.5], ["Ti", 1.333, 4.241, 6.5], ["Ti", 3.679, 2.506, 6.5], ["Ti", 6.024, 0.772, 6.5], ["Ti", 1.992, 10.024, 6.5], ["Ti", 4.337, 8.289, 6.5], ["Ti", 6.683, 6.554, 6.5], ["Ti", 9.029, 4.819, 6.5], ["Ti", -1.342, 3.085, 6.5], ["Ti", 1.004, 1.35, 6.5], ["Ti", -3.029, 10.602, 6.5], ["Ti", -0.683, 8.867, 6.5], ["Ti", 1.662, 7.132, 6.5], ["Ti", 4.008, 5.398, 6.5], ["Ti", 6.354, 3.663, 6.5], ["Ti", 8.699, 1.928, 6.5], ["Ti", 4.806, 3.64, 24.66], ["Ti", 9.35, 2.07, 24.66], ["Ti", 1.178, 0.5, 24.66], ["Ti", -0.655, 9.918, 24.66], ["Ti", 3.889, 8.348, 24.66], ["Ti", 8.433, 6.779, 24.66], ["Ti", 0.262, 5.209, 24.66], ["Si", 2.974, 5.7, 24.66], ["Si", 7.519, 4.13, 24.66], ["Si", -0.653, 2.561, 24.66], ["Si", 3.891, 0.991, 24.66], ["Si", 2.057, 10.408, 24.66], ["Si", 6.602, 8.839, 24.66], ["Si", -1.57, 7.269, 24.66], ["Si", 2.093, 3.149, 24.66], ["Si", 6.637, 1.579, 24.66], ["Si", 11.182, 0.01, 24.66], ["Si", -3.368, 9.427, 24.66], ["Si", 1.176, 7.857, 24.66], ["Si", 5.72, 6.288, 24.66], ["Si", -2.451, 4.718, 24.66], ["Ti", 4.347, 5.994, 26.787], ["Ti", 8.892, 4.424, 26.787], ["Ti", 0.72, 2.855, 26.787], ["Ti", 5.264, 1.285, 26.787], ["Ti", 3.43, 10.702, 26.787], ["Ti", -4.741, 9.133, 26.787], ["Ti", -0.197, 7.563, 26.787], ["Si", 1.635, 5.503, 26.787], ["Si", 6.179, 3.933, 26.787], ["Si", 10.723, 2.364, 26.787], ["Si", 2.552, 0.794, 26.787], ["Si", 0.718, 10.212, 26.787], ["Si", 5.262, 8.642, 26.787], ["Si", -2.91, 7.073, 26.787], ["Si", 3.433, 3.346, 26.787], ["Si", 7.977, 1.776, 26.787], ["Si", 12.521, 0.206, 26.787], ["Si", -2.029, 9.624, 26.787], ["Si", 2.516, 8.054, 26.787], ["Si", 7.06, 6.485, 26.787], ["Si", -1.112, 4.915, 26.787], ["Ti", 11.132, 0.796, 15.928], ["Ti", 6.308, 9.653, 16.05], ["Ti", 8.298, 7.437, 16.122], ["Ti", 0.039, 5.819, 16.147], ["Ti", 1.961, 4.009, 15.913], ["Ti", 3.555, 1.92, 16.041], ["Ti", 6.599, 2.399, 15.974], ["Ti", 8.209, 0.257, 16.082], ["Ti", 3.773, 8.852, 16.127], ["Ti", 7.241, 4.981, 16.05], ["Ti", -2.621, 5.586, 15.932], ["Ti", -1.036, 3.429, 16.035], ["Ti", 1.06, 1.073, 16.063], ["Ti", -3.347, 10.358, 15.957], ["Ti", -1.868, 8.21, 16.095], ["Ti", 1.109, 8.668, 16.048], ["Ti", 2.612, 6.509, 16.076], ["Ti", 4.677, 4.264, 16.098], ["Ti", 9.236, 2.654, 16.113], ["Ti", 12.677, 0.033, 13.55], ["Ti", -4.102, 9.237, 13.555], ["Ti", -1.739, 7.509, 13.497], ["Ti", 0.674, 5.735, 13.542], ["Ti", 3.041, 4.072, 13.441], ["Ti", 5.308, 2.33, 13.55], ["Ti", 7.675, 0.629, 13.49], ["Ti", 3.656, 9.907, 13.572], ["Ti", 5.977, 8.088, 13.426], ["Ti", 8.325, 6.354, 13.56], ["Ti", -2.015, 4.629, 13.467], ["Ti", 0.417, 2.869, 13.654], ["Ti", 2.654, 1.122, 13.493], ["Ti", -1.388, 10.383, 13.533], ["Ti", 1.012, 8.682, 13.435], ["Ti", 3.357, 6.954, 13.509], ["Ti", 5.732, 5.204, 13.574], ["Ti", 7.992, 3.473, 13.588], ["Ti", 10.384, 1.783, 13.492], ["Ti", 11.034, 0.177, 11.223], ["Ti", 7.021, 9.479, 11.242], ["Ti", -3.39, 7.708, 11.264], ["Ti", -1.006, 6.011, 11.247], ["Ti", 1.302, 4.231, 11.237], ["Ti", 3.689, 2.494, 11.218], ["Ti", 6.002, 0.779, 11.271], ["Ti", 2.023, 10.054, 11.261], ["Ti", 4.283, 8.327, 11.25], ["Ti", 6.691, 6.525, 11.216], ["Ti", 9.001, 4.818, 11.247], ["Ti", -1.284, 3.082, 11.252], ["Ti", 0.986, 1.374, 11.246], ["Ti", -3.032, 10.576, 11.239], ["Ti", -0.698, 8.884, 11.259], ["Ti", 1.67, 7.074, 11.259], ["Ti", 4.057, 5.431, 11.242], ["Ti", 6.346, 3.661, 11.252], ["Ti", 8.699, 1.971, 11.245], ["Ti", 8.837, 4.385, 18.268], ["Ti", 0.66, 2.827, 18.242], ["Ti", 5.213, 1.274, 18.275], ["Ti", 3.395, 10.651, 18.257], ["Ti", -4.768, 9.115, 18.252], ["Ti", -0.238, 7.542, 18.271], ["Ti", 4.289, 5.966, 18.269], ["Si", 6.188, 3.915, 18.216], ["Si", 10.738, 2.311, 18.209], ["Si", 2.565, 0.792, 18.209], ["Si", 0.751, 10.192, 18.244], ["Si", 5.292, 8.587, 18.212], ["Si", -2.891, 7.044, 18.213], ["Si", 1.629, 5.456, 18.219], ["Si", 7.964, 1.799, 18.218], ["Si", 12.508, 0.234, 18.196], ["Si", -2.042, 9.68, 18.229], ["Si", 2.5, 8.062, 18.234], ["Si", 7.027, 6.52, 18.203], ["Si", -1.175, 4.929, 18.215], ["Si", 3.379, 3.4, 18.195], ["Ti", 7.08, 2.86, 20.396], ["Ti", 11.626, 1.286, 20.388], ["Ti", -2.928, 10.719, 20.397], ["Ti", 1.621, 9.14, 20.411], ["Ti", 6.167, 7.571, 20.4], ["Ti", -2.012, 6.0, 20.398], ["Ti", 2.532, 4.433, 20.397], ["Si", 5.261, 4.909, 20.384], ["Si", 9.81, 3.335, 20.384], ["Si", 1.627, 1.775, 20.373], ["Si", 6.176, 0.208, 20.393], ["Si", 4.35, 9.609, 20.383], ["Si", -3.826, 8.049, 20.381], ["Si", 0.718, 6.475, 20.388], ["Si", 4.351, 2.397, 20.376], ["Si", 8.907, 0.808, 20.376], ["Si", -5.644, 10.233, 20.374], ["Si", -1.105, 8.664, 20.386], ["Si", 3.446, 7.091, 20.386], ["Si", 7.985, 5.53, 20.377], ["Si", -0.187, 3.954, 20.37], ["Ti", 6.626, 5.218, 22.523], ["Ti", -1.545, 3.648, 22.523], ["Ti", 2.995, 2.077, 22.52], ["Ti", 7.545, 0.508, 22.524], ["Ti", 5.711, 9.925, 22.522], ["Ti", -2.464, 8.355, 22.525], ["Ti", 2.082, 6.786, 22.526], ["Si", 3.919, 4.739, 22.52], ["Si", 8.465, 3.168, 22.517], ["Si", 0.29, 1.599, 22.516], ["Si", 4.834, 0.03, 22.522], ["Si", 3.007, 9.448, 22.522], ["Si", 7.549, 7.879, 22.52], ["Si", -0.626, 6.308, 22.52], ["Si", 5.701, 2.559, 22.513], ["Si", 10.252, 0.99, 22.513], ["Si", -4.303, 10.405, 22.514], ["Si", 0.239, 8.836, 22.52], ["Si", 4.788, 7.267, 22.519], ["Si", 9.328, 5.696, 22.515], ["Si", 1.156, 4.124, 22.514], ["Ti", -0.71, 10.598, 16.16], ["Ti", 5.649, 7.059, 15.921]]}, "run_times": ["r²SCAN relaxation of a bulk crystal, in our DFT code (2 atoms): 5 s on 8 vCPUs (AMD EPYC).", "r²SCAN relaxation of a bulk crystal, in our DFT code (6 atoms): 24 s on 16 vCPUs (AMD EPYC).", "r²SCAN relaxation of the bulk crystals on their common plane lattice, in our DFT code (6 atoms): 213 s on 16 vCPUs (Intel Xeon).", "search for the stack's forms with the learned potentials PET-MAD-XS and PET-MAD, 2 runs (200 atoms): 852 to 1,017 s each on 16 vCPUs (Intel Xeon).", "r²SCAN relaxation of the stack, in our DFT code, 9 runs (199 to 202 atoms): 23 to 111 s each on one H100.", "r²SCAN single point of a strained bulk crystal, in our DFT code (2 atoms): 63 s on 16 vCPUs (Intel Xeon 6975P-C).", "r²SCAN single point, in our DFT code, 5 runs (95 to 202 atoms): 110 to 390 s each on one H100.", "r²SCAN relaxation of one of the parted halves, in our DFT code, 2 runs (95 to 105 atoms): 140 to 216 s each on 16 vCPUs (AMD EPYC).", "r²SCAN single point, in our DFT code, 2 runs (95 to 105 atoms): 3,301 to 4,700 s each on 16 vCPUs (AMD EPYC, Intel Xeon).", "r²SCAN relaxation of one of the parted halves, in our DFT code (95 atoms): 25 s on one H100.", "PBEsol relaxation of a bulk crystal, in our DFT code, 2 runs (2 to 6 atoms): 9 to 32 s each on 16 vCPUs (AMD EPYC).", "PBEsol single point, in our DFT code, 3 runs (95 to 202 atoms): 19 to 49 s each on one H100.", "RPBE relaxation of a bulk crystal, in our DFT code, 2 runs (2 to 6 atoms): 10 to 37 s each on 16 vCPUs (AMD EPYC).", "RPBE single point, in our DFT code, 3 runs (95 to 202 atoms): 20 to 45 s each on one H100.", "PBEsol single point of a strained bulk crystal, in our DFT code (2 atoms): 51 s on 16 vCPUs (Intel Xeon).", "RPBE single point of a strained bulk crystal, in our DFT code (2 atoms): 33 s on 16 vCPUs (AMD EPYC).", "r²SCAN transmission in our DFT code, 3 runs (420 to 423 atoms): 273 to 710 s each on one H100.", "PBEsol transmission in our DFT code (423 atoms): 572 s on one H100.", "LDA transmission in our DFT code (423 atoms): 767 s on one H100."]}